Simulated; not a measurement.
{"formula": "SrLaNi4", "space_group": "F-43m", "property": "optical response and colour of a metal", "method": {"name": "r²SCAN", "program": "dft", "known_error": "In our tests on 21 metals, its reflectance near 633 nm missed the measured one by 4 percentage points in the median, but by 19 to 28 in copper, TiN and AuAl₂, and in an earlier test by 38 in VN."}, "notes": ["The spectrum is that of independent particles, without local fields or spin–orbit coupling. The free electrons' damping isn't calculated, but taken as 0.1 eV. The transitions between bands are smeared by 0.1 eV, and their lifetimes, which would smooth peaks and dips, are left out.", "A reflectance is a flat surface's at normal incidence, and the colour is that of its mirror reflection in daylight. They and ε are means over polarisations. The film is free-standing and has that mean ε, and the sunlight is AM1.5G. The sphere is far smaller than the wavelength, and a value for a range is a mean over photon energy. The dip is the lowest clear local minimum from 390 to 750 nm, and its place is only rough.", "r²SCAN misplaces the f levels of La, so the transitions from or to them are unreliable.", "The lowest plasmon is taken as the first energy at which ε₁ rises through zero with an ε₂ under 2, or under 5 if that zero is sharp. The strongest peak of energy loss can lie far higher. Over 8 eV ε₁ often grazes zero, so the plasmon can be many eV wide, and another zero could have counted. Its energy hasn't been tested against measurement."], "values": {"unscreened_plasma_energy_of_free_electrons_eV": 3.12, "lowest_plasmon_eV": 9.19, "interband_onset_eV": null, "reflectance_percent": {"450 nm": 54, "550 nm": 51, "633 nm": 55, "650 nm": 55}, "permittivity_at_633_nm": {"ε1": -1.7, "ε2": 19}, "dip_in_reflectance": {"wavelength_nm": 510, "reflectance_percent": 48}, "interband_ε2": {"0.5 eV": 32, "0.75 eV": 39, "1 eV": 66, "1.25 eV": 41, "1.5 eV": 32, "2 eV": 19, "3 eV": 16, "5 eV": 9.1}, "plasmonic_quality_−ε1/ε2_at_633_nm": 0.09, "colour_CIELAB": {"L*": 77, "a*": 4, "b*": -1, "C*": 4}, "sunlight_absorbed_by_an_opaque_piece_percent": 41, "daylight_through_a_10_nm_film_percent": 26, "absorption_of_a_small_sphere_in_water_um2_per_um3": {"400 to 700 nm": 15, "700 to 1350 nm": 4.3}, "mean_interband_ε2_from_800_to_2500_nm": 44}, "structure": {"cell": {"a": 7.318}, "sites": [["Sr", "4a", 0, 0, 0], ["La", "4c", 0.25, 0.25, 0.25], ["Ni", "16e", 0.6248, 0.6248, 0.6248]], "relaxed_in": "r²SCAN", "starting_structure": "a calculated one from the Alexandria database"}, "ground_state": {"method": "r²SCAN", "program": "dft", "energy_above_hull_meV_per_atom": 124, "magnetic_order": "none"}, "notes_on_the_results": {"notes": ["The mean ε₁ first rises through zero at 0.42 eV, but with an ε₂ of 42 that is too damped to count as a plasmon. The lowest zero that is sharp, or has little loss, is the plasmon at 9.19 eV.", "Up to 8 eV, the mean ε₂ of the transitions between bands has a local peak of 66 at 1.0 eV. It is already over 1 at 0.3 eV, the lowest energy that is looked at, so no onset is given. A clear window, in which it stays under 1 just above the plasmon, is looked for only where the plasmon lies under 5 eV.", "The absorption of a small sphere of it in water has no strong, clear peak between 0.5 and 5 eV, but rises to 55 μm² per μm³ by 5 eV. The sphere's plasmon needs ε₁ near −3.5 and a small ε₂."]}, "run_times": {"this_property": ["r²SCAN single point with independent-particle optics (6 atoms, 9×9×9 k-mesh, 115 bands, k·p interpolation between the k-points): 39 s on 4 vCPUs (AMD EPYC)."]}}